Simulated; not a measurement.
{"formula": "SnAs3", "space_group": "Pmm2", "property": "orbital make-up of the electronic states", "method": {"name": "r²SCAN, with Löwdin's projections of the states", "program": "our DFT code", "known_error": "In our tests on 61 crystals, our DFT code and VASP agreed within 0.05 eV on a centre and 1 point on a share nine times in ten, but another choice of orbitals often changes a share by 10 to 60% of itself, and typically moves a centre by 0.1 eV, or by 0.3 for an early metal's d and 0.7 for a metal's p."}, "notes": ["Our DFT code projects the states on free atoms' orbitals, made orthogonal by Löwdin's method, and our own script averages over energy, so counts and shares are approximate.", "A shell's centre is the mean energy of the middle 80% of its filled states, over all its element's atoms, and its marks are the means around their 10% and 90% points. Its count includes its share of the bonds, so a formally empty shell has one too.", "Energies are from the Fermi level, and states are counted down to −17 eV. A shell may have gaps between its marks, so its centre is a mean and needn't be a level. Weight in a distant band can pull a mark far out, and the centre too.", "Densities of states are of both spins, and are converged to about 5%, except beside narrow peaks and in dips. Those at the Fermi level are averaged over about 0.1 eV, so beside a steep edge they take in its tail.", "The rest of the states lies in shells that aren't named, such as most elements' outer s, or in no orbital, as between the atoms.", "These states are calculated without spin–orbit coupling, which would split Sn 5p."], "structure": {"cell": {"a": 3.878, "b": 5.532, "c": 4.343}, "sites": [["Sn", "1a", 0, 0, 0], ["As", "1b", 0, 0.5, 0.1375], ["As", "1c", 0.5, 0, 0.5709], ["As", "1d", 0.5, 0.5, 0.5084]], "relaxed_in": "r²SCAN", "starting_structure": "a calculated one from the Alexandria database"}, "values": {"filled_shells": {"Sn 5s": {"electrons_per_atom": 1.5, "centre_eV": -7.01, "lower_mark_eV": -11.6, "upper_mark_eV": -1.8}, "Sn 5p": {"electrons_per_atom": 2.2, "centre_eV": null, "lower_mark_eV": null, "upper_mark_eV": -0.8}, "As 4s": {"electrons_per_atom": 1.7, "centre_eV": -10.97, "lower_mark_eV": -13.8, "upper_mark_eV": -4.9}, "As 4p": {"electrons_per_atom": 3.3, "centre_eV": -3.63, "lower_mark_eV": -8.5, "upper_mark_eV": -1.2}}, "states_at_the_fermi_level_per_eV_per_atom": 0.33, "mean_states_per_eV_per_atom_in_ranges_from_the_fermi_level": {"−1.5 to 0 eV": 0.34, "−0.3 to 0 eV": 0.33, "0 to 0.3 eV": 0.41, "0 to 1.5 eV": 0.33}, "shares_at_the_fermi_level_percent": {"As 4p": 56, "Sn 5p": 21, "Sn 5s": 11, "As 4s": 9, "the rest": 3}, "states_at_the_fermi_level_per_eV_per_atom_of_its_element": {"Sn 5s": 0.14, "Sn 5p": 0.27, "As 4s": 0.039, "As 4p": 0.25}}, "ground_state": {"method": "r²SCAN", "program": "our DFT code", "energy_above_hull_meV_per_atom": 78, "magnetic_order": "none"}, "notes_on_the_results": {"notes": ["Part of Sn 5p lies far down, among the s bands, which pull its lower mark down to −11.9 eV, and can pull its centre too, which comes out at −4.26 eV, so neither is given as a value.", "Within 1.5 eV of the Fermi level the density of states, per eV and atom and averaged over about 0.1 eV, is highest (0.56) at the upper end of that range. Within 1.5 eV of the Fermi level it is lowest (0.11) at +0.75 eV.", "The remaining notes are on the crystal's structure and ground state.", "Another structure of this formula, one built by analogy with a form of SnP₃, in space group R-3m, lies 78 meV per atom below the crystal."]}, "run_times": {"this_property": ["Our DFT code, r²SCAN single point with density of states (4 atoms, 504 k-points, 3,060-point k-mesh for the density of states): 48 s on 4 vCPUs (Intel Xeon)."]}}